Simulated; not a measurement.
{"material": "amorphous Fe₆₄B₂₃Mo₁₃", "nominal_atomic_percent": {"B": 23.0, "Fe": 64.0, "Mo": 13.0}, "how_its_cells_were_made": "The learned potential PET-OMat-S 1.0 cooled 4 melts of about 100 atoms (starting temperature 2700 to 3000 K) at 76 to 83 K/ps, with its pressure corrected to DFT's, to 45% of their starting temperature, and then to 300 K in a few ps. VASP, in r²SCAN at one k-point, with collinear spin from a ferromagnetic start, then relaxed each glass's atoms and volume at 0 K. So fast a quench leaves more disorder than a real glass has, and the composition may really crystallise or unmix.", "cell": "Number 2 of 4. One cell's values scatter about the glass's.", "atoms_in_the_cell": {"B": 24, "Fe": 66, "Mo": 13}, "structure": {"method": "A learned potential's quench, relaxed in r²SCAN by VASP.", "cubic_cell_side_angstrom": 10.373, "positions_angstrom": {"B": [[4.2, 7.24, 4.88], [6.28, 0.61, 0.58], [8.81, 3.2, 1.33], [6.01, 2.93, 2.54], [8.18, 5.75, 4.24], [1.46, 6.43, 7.67], [5.63, 4.02, 3.78], [0.38, 3.77, 5.07], [3.06, 3.25, 1.54], [10.05, 9.79, 10.33], [0.76, 5.07, 2.49], [8.93, 10.12, 3.52], [10.02, 1.02, 2.98], [0.84, 9.36, 6.48], [1.04, 8.27, 3.54], [7.85, 4.69, 7.31], [2.67, 0.73, 8.8], [6.64, 8.11, 2.69], [5.39, 7.04, 1.79], [4.44, 5.91, 8.41], [4.13, 10.12, 8.11], [0.12, 2.83, 6.51], [6.8, 1.68, 8.15], [3.41, 1.41, 1.54]], "Fe": [[10.22, 5.47, 4.22], [2.63, 8.69, 4.93], [6.54, 4.91, 5.38], [8.95, 1.59, 4.8], [7.35, 7.0, 1.05], [1.46, 2.04, 4.92], [0.68, 10.06, 4.4], [8.69, 3.95, 5.47], [8.61, 2.62, 7.65], [2.22, 2.66, 7.28], [6.55, 3.85, 8.9], [1.64, 1.48, 2.57], [4.44, 4.36, 7.14], [6.28, 6.18, 7.46], [6.46, 7.35, 4.91], [0.68, 7.12, 1.92], [5.25, 0.44, 2.36], [7.68, 1.93, 10.06], [4.51, 4.94, 2.09], [3.8, 0.41, 4.25], [10.25, 0.8, 6.72], [3.35, 8.97, 9.8], [8.15, 5.9, 9.19], [4.26, 0.53, 10.34], [5.41, 0.65, 6.47], [4.98, 8.01, 8.34], [1.24, 8.29, 10.33], [4.27, 5.18, 4.72], [3.47, 7.32, 1.29], [2.7, 2.57, 10.04], [7.13, 8.66, 6.95], [4.72, 8.84, 6.1], [6.19, 10.26, 8.98], [2.37, 8.44, 7.64], [0.16, 9.55, 2.02], [8.47, 6.52, 6.21], [9.4, 7.73, 0.31], [6.92, 4.22, 0.9], [5.2, 2.5, 0.76], [2.88, 6.75, 9.28], [5.48, 8.88, 0.79], [4.03, 2.72, 5.54], [9.19, 3.87, 9.77], [7.31, 8.12, 9.27], [7.72, 0.63, 6.58], [7.75, 3.85, 3.3], [5.55, 6.37, 10.12], [3.45, 6.59, 6.65], [0.84, 10.03, 8.57], [1.67, 0.49, 0.33], [9.82, 1.35, 0.82], [4.67, 8.39, 3.31], [6.23, 1.99, 4.51], [6.45, 3.0, 6.65], [4.09, 2.61, 3.18], [10.04, 3.11, 3.12], [2.67, 9.45, 2.22], [8.71, 0.0, 8.76], [2.36, 4.66, 8.48], [0.39, 5.9, 9.67], [2.03, 4.79, 5.85], [0.73, 3.34, 0.94], [9.12, 9.18, 5.63], [6.54, 5.9, 2.99], [4.32, 4.39, 9.95], [2.12, 3.9, 3.47]], "Mo": [[7.97, 9.61, 1.23], [9.16, 5.4, 1.61], [6.83, 9.84, 4.28], [4.52, 2.1, 8.34], [0.65, 7.26, 5.72], [2.23, 5.26, 0.89], [2.44, 6.48, 3.55], [10.18, 4.91, 7.34], [9.95, 7.9, 8.06], [8.84, 7.77, 3.41], [0.46, 2.27, 8.84], [7.76, 1.52, 2.38], [2.68, 0.37, 6.52]]}}, "density": {"method": "The volume that VASP's r²SCAN gave after the learned potential's quench.", "known_error": "Against 31 measured amorphous metals it was 3% high on average, and its root-mean-square error in a change was 9%.", "g_per_cm3": 7.73}}